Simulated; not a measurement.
{"formula": "SiC", "crystal": "4H-SiC", "space_group": "P6_3mc", "property": "how much a point defect lowers the lattice thermal conductivity", "of": {"defect": "Pt on C's site", "site": "2a (0, 0, 0.1874)", "charge": 0, "unpaired_electrons": 0, "guest's_distance_from_that_site_in_r²SCAN_Å": 0.49, "masses_amu": {"Pt": 195.1, "C": 12.0}, "1e20_per_cm3_as_percent_of_the_atoms": 0.1}, "series": ["Defects on C's site in 4H-SiC, at a charge of 0, as scatterers of heat", "Pt on C's site in 4H-SiC, at each charge, as a scatterer of heat", "Pt on C's site in different crystals, at a charge of 0, as a scatterer of heat"], "method": {"programs": "VASP 6.6.1 for the forces, phono3py 4.13 for three-phonon scattering and the Boltzmann equation, FourPhonon 1.3 for four-phonon scattering, and our own scripts for the sum over the three lowest branches, isotope scattering (by Tamura's formula), relaxations, force constants and T-matrix", "steps": ["The defect's spin and starting structure were taken from a separate search of ours in VASP, among several structures. By that search's energies in r²SCAN, set against HSE06's band edges, this is its stable charge for Fermi levels from 2.38 to 3.14 eV above the valence-band top, in a gap of 3.14 eV.", "It was relaxed in r²SCAN in supercells of 72 and 256 sites, and from r²SCAN's structure in HSE06 and in PBEsol in 72, each at that method's own lattice constants. Since one k-point can distort a defect in the small supercell, r²SCAN relaxed it there with 3 symmetric ones, and the force that one alone then leaves was taken out of the other two methods' relaxations. Its distances and stretching constants are given for the large supercell in r²SCAN, and for the small one in the other two.", "In each of those, force constants were calculated for the guest and its first neighbours, and for any far-moved or spin-bearing atoms and their neighbours, by moves of ±0.02 Å, with symmetry used for equivalent atoms. In r²SCAN's small supercell that was done for the nearest 18 atoms, out to about the second neighbours, and every method takes the outer ones' part from there. HSE06 and PBEsol take the change from the small supercell to the large one from r²SCAN. Further out, to about 8 Å, the change in the force constants comes from the defect's strain and the pure crystal's third-order constants.", "Each phonon's rate of scattering is the T-matrix's, which holds to all orders for one defect in an endless crystal (after Mingo and others, 2010). It's averaged over the defect's orientations, multiplied by the concentration, and added to the phonon's other rates. A rate that is given for a frequency is a weighted mean over the phonons within about 12% of it, each scaled to it as the fourth power (or within about 20% and as the square, for the pure crystal's). So near a sharp resonance it can be far from the rate at that very frequency. Mass and bonds interfere, so their separate parts don't add up to the whole. A resonance here is a frequency at which one scattering channel's phase shift rises through an odd multiple of π/2, where that channel scatters as strongly as it can. It may be sharp or very broad, and is counted only if the shift goes on by at least 0.1π before it falls back. The shifts are found with the crystal's spectrum smoothed over about 0.2% of its highest frequency, so a resonance that needs a sharper feature of that spectrum, such as a flat band's edge, isn't counted. In 200 tests on coarser grids of frequencies and wavevectors, 96% gave the same result within 3%. In the others the lowest resonance moved by up to 60%, or was found on only one grid.", "The pure crystal was relaxed in each method, at 0 K and with no thermal expansion. HSE06's was relaxed in r²SCAN with the hybrid's change in the forces and stress added, as found in a supercell of 72 atoms.", "Its harmonic force constants come from moving each atom by ±0.02 Å, in r²SCAN in a supercell of 256 atoms. HSE06's and PBEsol's are those, plus the method's own difference from r²SCAN in 72 atoms. Each supercell has one k-point, away from Γ, and a cutoff of 420 eV. The dipoles' long-range part has VASP's Born charges in PBEsol, and the electronic permittivity in r²SCAN from our DFT code. It's multiplied by 1.02 in HSE06 and 0.92 in PBEsol, as fitted to their distant force constants.", "Its third- and fourth-order constants were fitted to the forces in small, randomly shaken supercells, in r²SCAN and in PBEsol. HSE06 has no fit of its own. It takes r²SCAN's, with the third order multiplied by 1.03, the ratio of the two methods' cubic forces in one shaken supercell.", "The conductivity is the lattice's alone, with three-phonon, four-phonon and natural isotope scattering, and is a mean over directions unless one is named. Relaxation times were summed over a mesh of 3,703 wavevectors, except in the three lowest branches, which our own script summed over 6,000 distinct ones that crowd towards Γ. There the three- and four-phonon rates are interpolated, with the three-phonon ones near Γ calculated on meshes two and four times as fine. For longer waves than were calculated, both are taken to fall as the square of the frequency. What the full solution of the Boltzmann equation adds to the relaxation times' result was taken from a mesh of 1,125 wavevectors, and the tunnelling between branches was added."], "known_error": "This method missed our pass mark against measurements at 300 K. For 11 impurities that give few free carriers, r²SCAN's added thermal resistivity is typically off by a factor of 1.6, either way, where the mark was 1.5. The worst three are off by 2.5 to 3, and the conductivity itself typically by 22%. Of 21 pairs of their samples that differ clearly, 15 are in the right order. A twelfth impurity gave no result. The change in the force constants is cut off beyond the nearest atoms, in every method alike. Against r²SCAN's own forces for a frozen sound wave, on ten dopants, that put the bonds' part of the scattering off by about 10% in the middle of the acoustic band, and by a typical factor of 1.5 (2.7 at worst) at the lowest frequencies tested, either way. Against published calculations of 12 defects, r²SCAN's added resistivity is within 40% for nine. For three shallow dopants it's about two to four times smaller than theirs, which we haven't explained."}, "results": {"r²SCAN": {"mean_conductivity_at_300_K_W_per_m_K": {"pure": 412, "1e17 per cm³": 406, "1e18 per cm³": 373, "1e19 per cm³": 267, "1e20 per cm³": 104, "1e21 per cm³": 26.1}, "defects_per_cm3_that_lower_it_by": {"a tenth": 1.1e+18, "half": 2.3e+19}, "with_1e20_defects_per_cm3": {"fall_at_300_K_percent": 75, "added_thermal_resistivity_at_300_K_m_K_per_kW": 7.1, "conductivity_at_300_K_with_part_of_the_scattering_W_per_m_K": {"the change of mass alone": 121, "the change of the bonds alone": 211}, "other_conductivities_W_per_m_K": {"across c, at 300 K": {"pure": 438, "with_defects": 108}, "along c, at 300 K": {"pure": 360, "with_defects": 97.4}, "at 200 K": {"pure": 898, "with_defects": 137}, "at 400 K": {"pure": 260, "with_defects": 87.8}, "at 600 K": {"pure": 150, "with_defects": 67.9}, "with boundaries that limit free paths to 20 nm, at 300 K": {"pure": 32.1, "with_defects": 23.5}, "with boundaries that limit free paths to 100 nm, at 300 K": {"pure": 93.8, "with_defects": 46.0}, "with boundaries that limit free paths to 1000 nm, at 300 K": {"pure": 233, "with_defects": 66.7}}, "below_which_half_of_the_heat_is_carried_by_relaxation_times_at_300_K": {"frequency_THz": {"pure": 5.1}, "free_path_nm": {"pure": 700}}, "mean_scattering_rates_of_phonons_at_300_K_per_ns": {"2 THz": {"by_the_defects": 8.4, "by_their_mass_alone": 5.1, "by_their_bonds_alone": 0.25, "in_the_pure_crystal": 1.9}, "3 THz": {"by_the_defects": 610, "by_their_mass_alone": 68, "by_their_bonds_alone": 1.5, "in_the_pure_crystal": 6.6}, "4 THz": {"by_the_defects": 230, "by_their_mass_alone": 840, "by_their_bonds_alone": 5.8, "in_the_pure_crystal": 6.6}, "6 THz": {"by_the_defects": 75, "by_their_mass_alone": 140, "by_their_bonds_alone": 67, "in_the_pure_crystal": 22}, "8 THz": {"by_the_defects": 120, "by_their_mass_alone": 62, "by_their_bonds_alone": 160, "in_the_pure_crystal": 30}, "12 THz": {"by_the_defects": 140, "by_their_mass_alone": 80, "by_their_bonds_alone": 110, "in_the_pure_crystal": 100}}}, "lowest_resonance": {"frequency_THz": 3.2}, "the_guest's_neighbours": [{"to": "3 Si", "distance_Å": 2.26, "stretching_constant_eV_per_Å2": 13.0}, {"to": "1 Si", "distance_Å": 2.3, "stretching_constant_eV_per_Å2": 12.2}], "C's_neighbours_in_the_pure_crystal": [{"to": "4 Si", "distance_Å": 1.89, "stretching_constant_eV_per_Å2": 10.1}], "principal_stiffnesses_against_moving_that_atom_alone_eV_per_Å2": {"Pt": [20.7, 20.7, 26.7], "C in the pure crystal": [25.3, 25.3, 25.5]}}, "HSE06": {"mean_conductivity_at_300_K_W_per_m_K": {"pure": 454, "1e17 per cm³": 446, "1e18 per cm³": 408, "1e19 per cm³": 285, "1e20 per cm³": 108, "1e21 per cm³": 26.7}, "defects_per_cm3_that_lower_it_by": {"a tenth": 9.8e+17, "half": 2.1e+19}, "with_1e20_defects_per_cm3": {"fall_at_300_K_percent": 76, "added_thermal_resistivity_at_300_K_m_K_per_kW": 7.1, "conductivity_at_300_K_with_part_of_the_scattering_W_per_m_K": {"the change of mass alone": 126, "the change of the bonds alone": 219}, "other_conductivities_W_per_m_K": {"across c, at 300 K": {"pure": 482, "with_defects": 111}, "along c, at 300 K": {"pure": 396, "with_defects": 101}, "at 200 K": {"pure": 973, "with_defects": 140}, "at 400 K": {"pure": 287, "with_defects": 91.1}, "at 600 K": {"pure": 165, "with_defects": 71.2}, "with boundaries that limit free paths to 20 nm, at 300 K": {"pure": 33.0, "with_defects": 24.0}, "with boundaries that limit free paths to 100 nm, at 300 K": {"pure": 98.2, "with_defects": 47.1}, "with boundaries that limit free paths to 1000 nm, at 300 K": {"pure": 251, "with_defects": 68.1}}, "below_which_half_of_the_heat_is_carried_by_relaxation_times_at_300_K": {"frequency_THz": {"pure": 5.1}, "free_path_nm": {"pure": 820}}, "mean_scattering_rates_of_phonons_at_300_K_per_ns": {"2 THz": {"by_the_defects": 8.6, "by_their_mass_alone": 5.1, "by_their_bonds_alone": 0.27, "in_the_pure_crystal": 1.8}, "3 THz": {"by_the_defects": 630, "by_their_mass_alone": 68, "by_their_bonds_alone": 1.6, "in_the_pure_crystal": 6.0}, "4 THz": {"by_the_defects": 220, "by_their_mass_alone": 830, "by_their_bonds_alone": 6.4, "in_the_pure_crystal": 5.9}, "6 THz": {"by_the_defects": 77, "by_their_mass_alone": 140, "by_their_bonds_alone": 74, "in_the_pure_crystal": 20}, "8 THz": {"by_the_defects": 120, "by_their_mass_alone": 63, "by_their_bonds_alone": 160, "in_the_pure_crystal": 30}, "12 THz": {"by_the_defects": 140, "by_their_mass_alone": 80, "by_their_bonds_alone": 120, "in_the_pure_crystal": 91}}}, "lowest_resonance": {"frequency_THz": 3.2}, "the_guest's_neighbours": [{"to": "3 Si", "distance_Å": 2.25, "stretching_constant_eV_per_Å2": 13.2}, {"to": "1 Si", "distance_Å": 2.29, "stretching_constant_eV_per_Å2": 12.7}], "C's_neighbours_in_the_pure_crystal": [{"to": "4 Si", "distance_Å": 1.88, "stretching_constant_eV_per_Å2": 10.6}], "principal_stiffnesses_against_moving_that_atom_alone_eV_per_Å2": {"Pt": [20.1, 20.1, 27.0], "C in the pure crystal": [26.1, 26.1, 26.2]}}, "PBEsol": {"mean_conductivity_at_300_K_W_per_m_K": {"pure": 415, "1e17 per cm³": 408, "1e18 per cm³": 373, "1e19 per cm³": 261, "1e20 per cm³": 99.7, "1e21 per cm³": 25.0}, "defects_per_cm3_that_lower_it_by": {"a tenth": 1e+18, "half": 2.1e+19}, "with_1e20_defects_per_cm3": {"fall_at_300_K_percent": 76, "added_thermal_resistivity_at_300_K_m_K_per_kW": 7.6, "conductivity_at_300_K_with_part_of_the_scattering_W_per_m_K": {"the change of mass alone": 117, "the change of the bonds alone": 191}, "other_conductivities_W_per_m_K": {"across c, at 300 K": {"pure": 440, "with_defects": 103}, "along c, at 300 K": {"pure": 363, "with_defects": 93.0}, "at 200 K": {"pure": 888, "with_defects": 129}, "at 400 K": {"pure": 262, "with_defects": 84.0}, "at 600 K": {"pure": 151, "with_defects": 65.3}, "with boundaries that limit free paths to 20 nm, at 300 K": {"pure": 31.6, "with_defects": 22.9}, "with boundaries that limit free paths to 100 nm, at 300 K": {"pure": 92.0, "with_defects": 44.5}, "with boundaries that limit free paths to 1000 nm, at 300 K": {"pure": 230, "with_defects": 63.9}}, "below_which_half_of_the_heat_is_carried_by_relaxation_times_at_300_K": {"frequency_THz": {"pure": 4.9}, "free_path_nm": {"pure": 850}}, "mean_scattering_rates_of_phonons_at_300_K_per_ns": {"2 THz": {"by_the_defects": 12, "by_their_mass_alone": 6.2, "by_their_bonds_alone": 0.39, "in_the_pure_crystal": 2.2}, "3 THz": {"by_the_defects": 1100, "by_their_mass_alone": 99, "by_their_bonds_alone": 2.3, "in_the_pure_crystal": 6.0}, "4 THz": {"by_the_defects": 140, "by_their_mass_alone": 820, "by_their_bonds_alone": 10, "in_the_pure_crystal": 5.8}, "6 THz": {"by_the_defects": 78, "by_their_mass_alone": 110, "by_their_bonds_alone": 150, "in_the_pure_crystal": 23}, "8 THz": {"by_the_defects": 120, "by_their_mass_alone": 59, "by_their_bonds_alone": 130, "in_the_pure_crystal": 35}, "12 THz": {"by_the_defects": 150, "by_their_mass_alone": 87, "by_their_bonds_alone": 110, "in_the_pure_crystal": 100}}}, "lowest_resonance": {"frequency_THz": 3.0}, "the_guest's_neighbours": [{"to": "3 Si", "distance_Å": 2.26, "stretching_constant_eV_per_Å2": 12.8}, {"to": "1 Si", "distance_Å": 2.29, "stretching_constant_eV_per_Å2": 12.7}], "C's_neighbours_in_the_pure_crystal": [{"to": "4 Si", "distance_Å": 1.89, "stretching_constant_eV_per_Å2": 10.2}], "principal_stiffnesses_against_moving_that_atom_alone_eV_per_Å2": {"Pt": [19.1, 19.2, 26.0], "C in the pure crystal": [24.3, 24.3, 24.3]}}}, "agreement": "At 300 K, 1e20 of these defects per cm³ lower the mean conductivity by 75% in r²SCAN, 76% in HSE06 and 76% in PBEsol. So the methods agree closely on the added resistivity, whose largest value is 1.08 times the smallest. Beside that of the C that it replaces, the guest's mean stiffness is 11% lower in r²SCAN, 14% lower in HSE06 and 12% lower in PBEsol. In every method the change of mass alone scatters more than that of the bonds. The lowest resonance is at 3.2 THz in r²SCAN, 3.2 THz in HSE06 and 3.0 THz in PBEsol.", "structure": {"host": {"cell_in_Å": {"r²SCAN": {"a": 3.076, "c": 10.071}, "HSE06": {"a": 3.069, "c": 10.048}, "PBEsol": {"a": 3.079, "c": 10.08}}, "sites_in_r²SCAN": [["Si", "2a", 0.0, 0.0, 0.0], ["Si", "2b", 0.3333, 0.6667, 0.25], ["C", "2a", 0.0, 0.0, 0.1874], ["C", "2b", 0.3333, 0.6667, 0.4381]], "starting_structure": "a calculated one from the Alexandria database"}, "the_guest's_place_in_r²SCAN_as_fractions_of_the_cell": [0.821, 0.912, 0.201], "nearby_atoms_in_r²SCAN_in_Å_from_the_guest_with_x_along_a_and_y_in_the_plane_of_a_and_b": [["Pt", 0.0, 0.0, 0.0], ["Si", 0.43, 0.24, -2.21], ["Si", 0.42, 2.15, 0.54], ["Si", 2.07, -0.72, 0.54], ["Si", -1.86, -1.08, 0.8], ["C", -2.71, 0.31, -0.19], ["C", -1.08, -2.51, -0.19], ["C", -1.14, -0.66, 2.48], ["Si", 0.42, 0.24, 3.01], ["C", -1.14, 1.14, -2.7], ["C", 0.43, -1.56, -2.7], ["C", -1.14, 2.94, -0.14], ["C", 1.98, -2.46, -0.14], ["C", 0.42, 2.04, 2.42], ["C", 1.98, -0.66, 2.42], ["Si", -2.66, 0.24, -2.05], ["Si", -1.12, -2.44, -2.05]]}, "notes": {"on all the methods": ["These values are for this defect alone, spread at random, with no clusters or precipitates. The higher concentrations may be far more than the crystal can dissolve.", "Spin–orbit coupling is left out.", "In r²SCAN, the added resistivity at 1e20 per cm³ changes by 4.8% without the finest mesh of wavevectors, by relaxation times, and by 1.1% if the second neighbours' own force constants come from the strain alone.", "In the small supercell, one k-point leaves a force of up to 0.28 eV/Å in r²SCAN on the structure that was relaxed with several. So the defect feels its periodic images strongly there, and the other methods' differences from r²SCAN are less sure.", "The pure crystal's own force constants and scattering rates were calculated once beforehand, in 392 core-hours, which the runs below leave out."]}, "run_times": ["r²SCAN relaxation in VASP, 2 runs (72 to 256 atoms): 399 to 848 s each on 32 vCPUs (Intel Xeon).", "r²SCAN relaxation in VASP (72 atoms): 93 s on 16 vCPUs (AMD EPYC).", "r²SCAN force constants in VASP (72 atoms): 2,392 s on 16 vCPUs (AMD EPYC).", "the change in the force constants, and the supercell's stability, 4 runs: 2 to 3 s each on 4 vCPUs (AMD EPYC, Intel Xeon).", "r²SCAN force constants in VASP, 6 runs (256 atoms): 1,155 to 2,990 s each on 32 vCPUs (AMD EPYC, Intel Xeon).", "the T-matrix, and the Boltzmann equation in phono3py, 3 runs: 298 to 391 s each on 16 vCPUs (AMD EPYC).", "the scattering's phase shifts, for any resonances, 3 runs: 73 to 99 s each on 16 vCPUs (AMD EPYC).", "HSE06 relaxation in VASP (72 atoms): 293 s on 16 vCPUs (Intel Xeon).", "HSE06 force constants in VASP, 2 runs (72 atoms): 656 to 2,188 s each on 16 vCPUs (AMD EPYC).", "PBEsol relaxation in VASP (72 atoms): 79 s on 16 vCPUs (Intel Xeon).", "PBEsol force constants in VASP (72 atoms): 501 s on 16 vCPUs (AMD EPYC)."]}